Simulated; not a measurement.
{"formula": "C14H24Cl2N4O10", "space_group": "P-1", "property": "Bader charges", "method": {"name": "r²SCAN+rVV10, with Bader's analysis of the density", "program": "our DFT code", "known_error": "In our tests on over 100 crystals, our DFT code's and VASP's mean charges of an element differed by 0.01 e in the median, and by about 0.3 e at most, in perchlorates, where our DFT code's match a calculation with all the electrons."}, "notes": ["Sites are numbered by element in the order of the structure's list, and are given only where an element's atoms differ by 0.05 e or more.", "A Bader charge is not an oxidation state: in a salt it's usually smaller, and in an alloy it also counts how the atoms share the space.", "Our own script averages the atoms' charges, and gives any maximum of the density on a bond between two like atoms of a non-metal or metalloid to those atoms.", "The remaining notes are on the crystal's structure and ground state.", "In a crystal of molecules, the gap in r²SCAN+rVV10 was typically 35 to 45% narrower than by G₀W₀ in our tests."], "values": {"mean_charges_e": {"C": 0.22, "H": 0.25, "O": -1.09, "N": -1.23, "Cl": 3.31}, "charges_of_unlike_sites_e": {"C1": -0.02, "C2": -0.03, "C3": 0.53, "C4": -0.02, "C5": 0.55, "C6": 0.27, "C7": 0.3, "H1": 0.11, "H2": 0.62, "H3": 0.08, "H4": 0.11, "H5": 0.61, "H6": 0.11, "H7": 0.1, "H8": 0.06, "H9": 0.51, "H10": 0.09, "H11": 0.52, "H12": 0.1, "O1": -1.04, "O2": -1.22, "O3": -1.06, "O4": -1.06, "O5": -1.06, "N1": -1.34, "N2": -1.13}, "mean_basin_volumes_Å3": {"C": 9.5, "H": 4.7, "O": 17.5, "N": 12.4, "Cl": 5.5}}, "structure": {"cell": {"a": 7.619, "b": 8.233, "c": 8.966, "alpha": 112.52, "beta": 105.98, "gamma": 94.65}, "sites": [["C", "2i", 0.0346, 0.4457, 0.229], ["C", "2i", 0.0765, 0.7485, 0.071], ["C", "2i", 0.1062, 0.236, 0.9417], ["C", "2i", 0.1134, 0.6409, 0.9245], ["C", "2i", 0.2133, 0.4246, 0.2295], ["C", "2i", 0.3083, 0.6183, 0.9318], ["C", "2i", 0.4404, 0.9384, 0.0201], ["H", "2i", -0.0133, 0.4695, 0.6533], ["H", "2i", 0.0601, 0.8482, 0.5964], ["H", "2i", 0.1401, 0.1529, 0.8302], ["H", "2i", 0.1871, 0.8182, 0.1934], ["H", "2i", 0.2488, 0.8748, 0.5678], ["H", "2i", 0.332, 0.4906, 0.3462], ["H", "2i", 0.3076, 0.486, 0.8389], ["H", "2i", 0.3072, 0.9777, 0.0204], ["H", "2i", 0.3254, 0.7452, 0.7714], ["H", "2i", 0.3927, 0.6391, 0.0599], ["H", "2i", 0.4633, 0.2827, 0.1153], ["H", "2i", 0.5106, 0.9407, 0.1447], ["O", "2i", 0.1669, 0.0728, 0.438], ["O", "2i", 0.1834, 0.82, 0.6206], ["O", "2i", 0.2924, 0.386, 0.5651], ["O", "2i", 0.4297, 0.1849, 0.3851], ["O", "2i", 0.4603, 0.1927, 0.658], ["N", "2i", 0.2488, 0.322, 0.0887], ["N", "2i", 0.404, 0.7514, 0.8887], ["Cl", "2i", 0.3387, 0.21, 0.5114]], "relaxed_in": "r²SCAN+rVV10", "starting_structure": "a measured one from the Crystallography Open Database"}, "ground_state": {"method": "r²SCAN+rVV10", "program": "our DFT code", "energy_above_hull_meV_per_atom": 491, "magnetic_order": "none"}, "notes_on_the_results": {"notes": ["The remaining notes are on the crystal's structure and ground state.", "Its volume ends 6% smaller than in the measured structure from which it began. The calculation leaves out thermal and zero-point expansion."]}, "run_times": {"this_property": ["Our DFT code, r²SCAN+rVV10 single point with Bader charges (54 atoms, 96 k-points): 29 s on 16 vCPUs (AMD EPYC)."]}}